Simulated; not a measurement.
{"film": "amorphous In–Ga–Zn oxide (In:Ga:Zn = 5:1:3)", "defect": "an oxygen vacancy", "method": "Plane-wave PAW DFT in VASP 6.6.1, with the potentials In_d, Ga_d_GW, Zn, O and H, at 450 eV, in a periodic amorphous cell of about 72 metal atoms, made self-consistent at the one k-point (¼, ¼, ¼). Each run begins with a rough one in PBEsol, which in a charged cell gives a BRMIX warning, as it starts from neutral atoms. Every run is a single point at a structure that r²SCAN relaxed in our DFT code, in a cell that a learned potential had quenched. A defect's structure is a minimum from a search about one site. It needn't be the lowest there, nor its charge the stable one. The cell has one defect for about 100 O, and a uniform background cancels any charge. Its O are matched to the perfect film's by the least movement, which also names any vacant site, and a distance from the defect is from the nearest of that site and its H. r²SCAN and LAK are meta-GGAs, and HSE06 is a screened hybrid. A hyperfine coupling, as ESR or ENDOR sees it, is between the cell's one unpaired electron and a nucleus, with the atoms at rest, scalar relativity and no spin–orbit coupling. It has an isotropic (Fermi contact) part and a dipolar one, and its principal values include both. The core's polarisation is included for O, and left out for the metals. The nuclear g-factors are 5.586 for ¹H, −0.758 for ¹⁷O, 1.231 for ¹¹⁵In, 1.344 for ⁶⁹Ga and 0.350 for ⁶⁷Zn, from PySCF's table. An atom's spin is that within its own sphere, so the atoms' spins add up to less than one, and H's small sphere holds only about 37% of a neutral H atom's. The spread is the share of the atoms over which the spin lies, by the participation ratio of their spins' sizes. The pattern's standard deviation is that in field of all the ESR lines together, resolved splittings included, from the couplings of all the cell's In, Ga and H, taken as those isotopes, over all directions, at a g of 2 and in a much greater field. It isn't one line's width, and where one nucleus gives most of it, ESR may see separate lines. In, Ga and Zn count as bonded to O within 2.65, 2.35 and 2.5 Å, and to H within 2.45, 2.2 and 2.25, and H to O within 1.3.", "film's_making": "The film is modelled by 6 cubic, periodic and stoichiometric cells of 168 atoms, with no surface and no hydrogen of their own. A learned potential cooled each from a melt, at 10 K/ps from 1,900 to 700 K, at no pressure. 2 more of this film's cells were dropped for beginning to crystallise. r²SCAN relaxed the cells to zero pressure, though a cube keeps a shear stress of about 1 GPa, and aged them: it put a vacancy (neutral, and +2) or a proton at each O, or a hydride beside each metal atom, relaxed, undid that and relaxed again, and kept any form that was over 0.04 eV lower with no O–O or metal–metal bond. A wider search can still find lower ones. A sputtered or ALD film isn't made so, and its structure may differ.", "known_errors": "Such a form is almost never the stable one, and many sites have none. Of about 2,100, 99% lay over the mean of the two neighbouring charges in HSE06, and a neutral H atom by 1.7 to 3.2 eV. In eight small radicals in r²SCAN, each element's largest principal values were on average within 3% of those of PySCF with all electrons. In another, whose spin lies in a p orbital of O, r²SCAN's isotropic part there was 50% too large, and HSE06's 4%. At a Zn with spin in its d shell, the core's term that is left out can exceed the isotropic coupling. In six defects' cells in r²SCAN, four k-points moved the largest isotropic coupling by at most 3%, though in three the gap closed, so a larger cell, which wasn't tried, might not hold the electron so. LAK's and HSE06's values are at r²SCAN's structure, and would differ at their own. No second code has repeated a film.", "lab_check": "Against the largest principal values at ten nuclei, of interstitial Zn in ZnSe, H in CaF₂, muonium in MgO and the radicals ZnH, GaO and InO, HSE06's median miss was 5%, with eight within 30%, which passes our bars of 15% and three quarters. r²SCAN's was 5%, and LAK's 6%. But the only Ga and In among them, in GaO and InO, were 46 and 68% too small in HSE06, 30 and 44% in r²SCAN, and 10 and 12% in LAK. We found no measured coupling of a vacancy, or in a film.", "series": "Hyperfine couplings: oxygen vacancies in amorphous In–Ga–Zn oxide (In:Ga:Zn = 5:1:3)", "cell": {"name": "cell 6, site 78, from a later search", "atoms_with_no_defect": "In40 Ga8 Zn24 O96", "side_Å": 12.89, "film's_density_g/cm³": 6.31}, "charge": "+1", "metals_about_the_vacant_site_in_the_perfect_film": "In3Zn", "atoms_within_4_Å_of_the_defect_or_described_below,_by_their_numbers_in_this_cell,_xyz_in_Å": "the vacant site: 0.00 0.00 0.00; Zn 67: 1.03 1.53 0.06; In 7: -0.75 -0.05 1.95; In 11: -1.65 0.40 -1.44; O 143: -2.32 -0.17 0.51; O 156: -0.09 -2.24 0.99; In 18: 0.13 -2.55 -1.23; O 150: -1.20 2.40 -0.95; O 165: 0.06 0.32 -2.90; O 166: 2.79 0.79 0.68; O 107: 1.87 -1.49 -1.79; Zn 71: 2.86 -0.99 -0.30; O 81: -1.59 -1.66 -2.11; O 106: 1.07 0.42 3.00; O 83: 1.52 2.45 -1.61; O 160: 0.61 3.19 1.00; Ga 46: 2.68 -0.08 2.34; O 99: -1.81 1.81 2.47; O 146: 2.85 -1.79 1.55; Zn 61: 0.21 2.26 -3.06; In 31: -1.60 3.39 0.85; Zn 70: 1.97 -0.03 -3.38; O 123: -1.54 -1.30 3.45; In 24: -4.23 -1.08 0.58; In 10: -1.65 -3.21 2.07", "about_this_form": ["In r²SCAN this form's highest filled level lies over the conduction edge or within 0.6 eV of it, so in a larger cell the band may take its electrons."], "electrons": "one more than O²⁻, OH⁻, H⁻ and H₂ need", "spin's_spread": {"r²SCAN": 0.108, "LAK": 0.09, "HSE06": 0.081}, "atom_with_the_most_spin_in_its_sphere": {"r²SCAN": "Zn 67", "LAK": "Zn 67", "HSE06": "Zn 67"}, "nuclei,_which_are_any_H_and_the_atoms_with_the_most_spin_or_contact_density": [{"nucleus": "⁶⁷Zn of atom 67", "neighbours": "O at 1.96, 1.96 and 2.01 Å; nearest metal Zn at 2.65 Å", "from_the_defect_Å": 1.84, "in_the_perfect_film": "O at 1.90, 1.97, 1.98 and 1.99 Å; nearest metal Zn at 2.68 Å", "moved_from_there_Å": 0.15, "spin_in_s,_p_and_d": {"r²SCAN": "0.052 0.040 0.002", "LAK": "0.059 0.046 0.001", "HSE06": "0.057 0.042 0.003"}, "isotropic_coupling_MHz": {"r²SCAN": 239, "LAK": 258, "HSE06": 249}, "principal_values_MHz": {"r²SCAN": [231, 233, 253], "LAK": [249, 251, 275], "HSE06": [241, 243, 264]}}, {"nucleus": "¹¹⁵In of atom 7", "neighbours": "O at 2.11, 2.14, 2.15, 2.21 and 2.48 Å; nearest metal Zn at 3.04 Å", "from_the_defect_Å": 2.09, "in_the_perfect_film": "O at 2.12, 2.14, 2.18, 2.21, 2.26 and 2.42 Å; nearest metal Zn at 3.19 Å", "moved_from_there_Å": 0.08, "spin_in_s,_p_and_d": {"r²SCAN": "0.049 0.028 0.008", "LAK": "0.052 0.033 0.008", "HSE06": "0.061 0.031 0.009"}, "isotropic_coupling_MHz": {"r²SCAN": 1478, "LAK": 1436, "HSE06": 1718}, "principal_values_MHz": {"r²SCAN": [1443, 1446, 1545], "LAK": [1395, 1397, 1516], "HSE06": [1678, 1680, 1796]}}, {"nucleus": "¹⁷O of atom 143", "neighbours_(and_how_many_O_each_metal_has)": "In at 2.11 Å (5 O), In at 2.14 Å (5 O), In at 2.14 Å (5 O)", "from_the_defect_Å": 2.38, "in_the_perfect_film": "In at 2.07 Å (5 O), In at 2.16 Å (6 O), Zn at 2.18 Å (5 O), In at 2.26 Å (6 O)", "moved_from_there_Å": 0.33, "spin_in_s,_p_and_d": {"r²SCAN": "0.007 0.031 0.000", "LAK": "0.007 0.034 0.000", "HSE06": "0.009 0.030 0.000"}, "isotropic_coupling_MHz": {"r²SCAN": -64.4, "LAK": -65.1, "HSE06": -75.8}, "principal_values_MHz": {"r²SCAN": [-58.1, -58.7, -76.5], "LAK": [-58.9, -58.9, -77.5], "HSE06": [-68.7, -69.6, -89.3]}}, {"nucleus": "¹⁷O of atom 106", "neighbours_(and_how_many_O_each_metal_has)": "Ga at 1.80 Å (4 O), In at 2.13 Å (5 O), In at 2.15 Å (5 O)", "from_the_defect_Å": 3.21, "in_the_perfect_film": "Ga at 1.80 Å (4 O), In at 2.18 Å (6 O), In at 2.19 Å (6 O)", "moved_from_there_Å": 0.05, "spin_in_s,_p_and_d": {"r²SCAN": "0.007 0.027 0.000", "LAK": "0.007 0.030 0.000", "HSE06": "0.008 0.028 0.000"}, "isotropic_coupling_MHz": {"r²SCAN": -62.1, "LAK": -63.0, "HSE06": -70.4}, "principal_values_MHz": {"r²SCAN": [-56.7, -56.8, -72.9], "LAK": [-57.3, -57.6, -74.3], "HSE06": [-64.6, -64.6, -82.0]}}, {"nucleus": "¹¹⁵In of atom 24", "neighbours": "O at 2.11, 2.11, 2.12, 2.14 and 2.15 Å; nearest metal Ga at 3.05 Å", "from_the_defect_Å": 4.4, "in_the_perfect_film": "O at 2.07, 2.10, 2.11, 2.13 and 2.17 Å; nearest metal Zn at 2.97 Å", "moved_from_there_Å": 0.16, "spin_in_s,_p_and_d": {"r²SCAN": "0.007 0.003 0.001", "LAK": "0.007 0.004 0.001", "HSE06": "0.008 0.004 0.001"}, "isotropic_coupling_MHz": {"r²SCAN": 225, "LAK": 196, "HSE06": 227}, "principal_values_MHz": {"r²SCAN": [220, 221, 233], "LAK": [192, 192, 205], "HSE06": [222, 222, 236]}}, {"nucleus": "¹¹⁵In of atom 10", "neighbours": "O at 2.10, 2.13, 2.16, 2.17 and 2.37 Å; nearest metal Zn at 3.14 Å", "from_the_defect_Å": 4.16, "in_the_perfect_film": "O at 2.05, 2.07, 2.14, 2.15 and 2.41 Å; nearest metal Zn at 3.12 Å", "moved_from_there_Å": 0.16, "spin_in_s,_p_and_d": {"r²SCAN": "0.006 0.001 0.000", "LAK": "0.005 0.001 0.000", "HSE06": "0.006 0.002 0.000"}, "isotropic_coupling_MHz": {"r²SCAN": 175, "LAK": 137, "HSE06": 162}, "principal_values_MHz": {"r²SCAN": [173, 174, 178], "LAK": [136, 136, 140], "HSE06": [161, 161, 165]}}], "ESR_pattern's_standard_deviation_mT": {"whole": {"r²SCAN": 158.2, "LAK": 151.5, "HSE06": 181.2}, "without_the_nucleus_that_adds_most": {"r²SCAN": 44.6, "LAK": 34.6, "HSE06": 41.6}}, "run_times": ["r²SCAN single point with spin, and hyperfine couplings, in VASP (167 atoms): 2,914 s on 16 vCPUs (AMD EPYC).", "LAK single point with spin, and hyperfine couplings, in VASP (167 atoms): 2,930 s on 16 vCPUs (AMD EPYC).", "HSE06 single point with spin, and hyperfine couplings, in VASP (167 atoms): 3,592 s on 32 vCPUs (AMD EPYC)."]}